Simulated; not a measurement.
{"formula": "MnIn2Zr2S6", "space_group": "C2/m", "property": "dielectric response", "method": {"name": "r²SCAN finite displacements for the vibrations and the Born charges, by forces and Berry phases, and PBEsol+U (U = 3.9 eV on Mn) perturbation theory for the electronic permittivity, at 0 K, in its magnetic order", "program": "dft", "known_error": "In our tests on magnetic insulators, nearly all with a U, PBEsol's electronic permittivity on its own structures was typically 17% above the measured one (17 crystals, whose mean errors ran from 5 to 40%), and in CrN, where it stood in as it does here, both permittivities were about 35% above those of one measured film."}, "notes": ["The indices and the reflectance, at normal incidence, hold well below the gap and above the vibrations, and the polarisability is by Clausius and Mossotti's relation. A single permittivity is a mean over directions, and the single index and the reflectance follow from the mean electronic permittivity. The principal indices are listed lowest first, and the birefringence is their spread.", "Tensors have x along a and y in the plane of a and b, and a Born tensor is that of the atom at its site's listed position, with a row for each direction of the field. An element's sites are numbered in the structure's order.", "The listed frequencies are harmonic, at Γ and transverse, with each degenerate set given once, and a negative one is imaginary. Stability away from Γ wasn't calculated.", "The remaining notes are on the crystal's structure and ground state.", "r²SCAN can choose the wrong magnetic order, or give one to a crystal that really has none."], "caution": "Some of these results are doubtful; see the notes after them.", "values": {"static_permittivity": 51.6, "electronic_permittivity": 10.8, "ionic_permittivity": 40.8, "refractive_index": 3.29, "principal_refractive_indices": [3.155, 3.273, 3.426], "birefringence": 0.271, "reflectance_below_the_gap": 0.285, "electronic_polarisability_Å3_per_formula_unit": 48.5, "static_permittivity_tensor": [[38.0, 0, 4.1], [0, 31.4, 0], [4.1, 0, 85.5]], "electronic_permittivity_tensor": [[10.8, 0, 0.2], [0, 9.96, 0], [0.2, 0, 11.7]], "born_charges_e": [{"site": "Mn", "mean": 2.41, "tensor": [[2.61, 0, 0], [0, 3.36, 0], [0.07, 0, 1.26]]}, {"site": "In", "mean": 2.6, "tensor": [[1.79, 0, 0.05], [0, 1.63, 0], [0.08, 0, 4.39]]}, {"site": "Zr", "mean": 5.35, "tensor": [[6.84, 0, -0.04], [0, 5.84, 0], [0.12, 0, 3.37]]}, {"site": "S1", "mean": -3.15, "tensor": [[-2.58, 0, -1.1], [0, -3.99, 0], [-1.04, 0, -2.9]]}, {"site": "S2", "mean": -3.0, "tensor": [[-3.68, 0.19, 0.54], [0.6, -2.59, -0.33], [0.4, 0.34, -2.75]]}], "infrared_active_frequencies_cm-1": [45, 48, 49, 88, 121, 127, 159, 163, 190, 243, 243, 249, 255, 295, 320], "permittivity_that_each_adds": [0.68, 10.6, 15.1, 0.27, 0.75, 0.13, 5.11, 5.7, 0.17, 0.22, 0.56, 0.57, 0.03, 0.87, 0.01], "other_optical_frequencies_cm-1": [-1, 58, 59, 91, 141, 151, 170, 170, 216, 229, 245, 250, 269, 270, 312], "highest_polar_longitudinal_frequency_cm-1": 332}, "structure": {"cell": {"a": 6.409, "b": 11.139, "c": 7.728, "beta": 105.7}, "sites": [["Mn", "2a", 0, 0, 0], ["In", "4h", 0, 0.1645, 0.5], ["Zr", "4g", 0, 0.3334, 0], ["S", "4i", 0.2704, 0, 0.8084], ["S", "8j", 0.2338, 0.1708, 0.1968]], "relaxed_in": "r²SCAN", "starting_structure": "a calculated one from the Alexandria database"}, "ground_state": {"method": "r²SCAN", "program": "dft", "energy_above_hull_meV_per_atom": 40, "magnetic_order": "antiferromagnetic"}, "notes_on_the_results": {"notes": ["Perturbation theory here doesn't take r²SCAN with spin, so the electronic permittivity is PBEsol+U's, on the same structure. HSE06 gave no electronic permittivity. The response to a field didn't converge with the k-points of our usual mesh, and no finer one was run. So PBEsol stood in for HSE06, with a U of 3.9 eV on Mn. In our tests PBEsol+U's value was 8 to 34% above HSE06's in seven magnets, and 81% in one with a narrow gap, so it doesn't compare well with another crystal's in HSE06.", "Of the 40.8 that the ions add to the mean permittivity, 15.1 comes from the vibration at 49 cm⁻¹ (kinetic energy 62% In and 24% S), 10.6 from that at 48 cm⁻¹ (64% In, 21% S and 10% Zr) and 5.70 from that at 163 cm⁻¹ (60% S, 23% Zr and 17% Mn).", "The lowest optical vibration's kinetic energy is 100% In, and the highest one's 100% S.", "The lowest frequency is too near zero to tell whether the crystal would distort, since for such a vibration a real one under 20 cm⁻¹ can't be told from an imaginary one.", "With so narrow a gap the electronic permittivity can be far off.", "The structure's symmetry forbids piezoelectricity.", "For comparison, the crystal was relaxed again and calculated wholly in PBEsol, with a U of 3.9 eV on Mn. Its volume there is 4.5% smaller. Its gap on the k-mesh is then 0.16 eV. That gives a mean electronic permittivity of 12.34 and a static one of 37.2, with the lowest vibration at 43 cm⁻¹. That relaxation, and any run in PBEsol with phonons or Berry phases, count in this record's times, but not in its values.", "A separate calculation in HSE06, on the structure that is given, and free to go on to a finer k-mesh, gave a mean electronic permittivity of 8.58.", "The remaining notes are on the crystal's structure and ground state.", "Without a U, the gap in r²SCAN of a compound with moments on an open d shell can be several times too narrow."]}, "run_times": {"this_property": ["r²SCAN finite-difference Γ-point phonons with their ground state, 2 runs (22 atoms, spin-polarised): 4.3 min (50 k-points) and 19 min (192 k-points) on 16 vCPUs (AMD EPYC).", "r²SCAN single point with Berry-phase polarisation, 19 runs (22 atoms, 108 k-points, spin-polarised): 28 s to 3.0 min each on 16 vCPUs, summing to 23 min.", "HSE06 single point (22 atoms, 16 k-points, spin-polarised): 33 s on 16 vCPUs (AMD EPYC).", "HSE06 DFPT permittivity and Born charges with their ground state (22 atoms, 16 k-points, spin-polarised): 55 min on 32 vCPUs (Intel Xeon).", "PBEsol+U single point, 6 runs (22 atoms, spin-polarised): from 11 s to 21 s (both of those: 12 k-points, light settings) on 4 vCPUs, summing to 85 s.", "PBEsol+U single point, 2 runs (22 atoms, spin-polarised): 11 s (96 k-points) and 20 s (80 k-points) on 16 vCPUs.", "PBEsol+U search for the lowest filling of the orbitals, 3 runs (22 atoms, 9 k-points, spin-polarised, light settings): 10 to 18 s each on 4 vCPUs, summing to 40 s.", "PBEsol+U single point with band energies, 4 runs (22 atoms, 80 k-points, spin-polarised): from 25 s (bands at 75 k-points) to 57 s (bands at 105 k-points) on 16 vCPUs, summing to 2.3 min.", "PBEsol+U DFPT permittivity and Born charges with their ground state (22 atoms, 50 k-points, 108-point k-mesh for the density and further k-points of its own for the field's response, spin-polarised): 4.5 min on 16 vCPUs (AMD EPYC).", "PBEsol+U relaxation, 2 runs (22 atoms, spin-polarised): 18 s (80 k-points, 2 steps) and 26 s (40 k-points, 7 steps) on 16 vCPUs (AMD EPYC).", "PBEsol+U DFPT Γ-point phonons, permittivity and Born charges with their ground state (22 atoms, 50 k-points, 108-point k-mesh for the density and further k-points of its own for the field's response, spin-polarised): 9.6 min on 16 vCPUs (Intel Xeon).", "Together these used 46 vCPU-hours."]}}